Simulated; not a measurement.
{"formula": "La2Mg2Sb3", "space_group": "C2/m", "property": "Bader charges", "method": {"name": "r²SCAN+rVV10, with Bader's analysis of the density", "program": "our DFT code", "known_error": "In our tests on over 100 crystals, our DFT code's and VASP's mean charges of an element differed by 0.01 e in the median, and by about 0.3 e at most, in perchlorates, where our DFT code's match a calculation with all the electrons."}, "notes": ["Sites are numbered by element in the order of the structure's list, and are given only where an element's atoms differ by 0.05 e or more.", "A Bader charge is not an oxidation state: in a salt it's usually smaller, and in an alloy it also counts how the atoms share the space.", "Our own script averages the atoms' charges, and gives any maximum of the density on a bond between two like atoms of a non-metal or metalloid to those atoms.", "Electrons between the atoms, as in an electride, count as an atom's unless the density has a maximum there.", "The values leave out spin–orbit coupling."], "caution": "The crystal's structure or ground state is in some doubt; see the notes after the results.", "structure": {"cell": {"a": 16.609, "b": 4.523, "c": 13.262, "beta": 123.69}, "sites": [["La", "4i", 0.0954, 0, 0.4568], ["La", "4i", 0.2339, 0, 0.8388], ["Mg", "4i", 0.0942, 0, 0.1697], ["Mg", "4i", 0.4566, 0, 0.1829], ["Sb", "4i", 0.1147, 0, 0.9701], ["Sb", "4i", 0.334, 0, 0.6737], ["Sb", "4i", 0.4052, 0, 0.3513]], "relaxed_in": "r²SCAN+rVV10", "starting_structure": "a calculated one from the Alexandria database"}, "values": {"mean_charges_e": {"La": 1.48, "Mg": 1.53, "Sb": -2.01}, "charges_of_unlike_sites_e": {"Sb1": -2.22, "Sb2": -2.06, "Sb3": -1.75}, "mean_basin_volumes_Å3": {"La": 25.3, "Mg": 7.4, "Sb": 47.3}}, "ground_state": {"method": "r²SCAN+rVV10", "program": "our DFT code", "energy_above_hull_meV_per_atom": 50, "magnetic_order": "ferromagnetic", "kind_of_order_is_decided_in_this_method": false}, "notes_on_the_results": {"notes": ["The remaining notes are on the crystal's structure and ground state.", "The magnetic order is undecided, since the lowest states are too close to rank with confidence. DFT often gives a metal weak moments that the real one lacks, so this one's may not be real."]}, "run_times": {"this_property": ["Our DFT code, r²SCAN+rVV10 single point with Bader charges (14 atoms, 216 k-points, spin-polarised): 1.7 min on 16 vCPUs (AMD EPYC)."]}}